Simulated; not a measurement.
{"material": "amorphous Al₀.₈Zr₀.₂O₁.₆ on 3C-SiC", "family": "amorphous insulators on silicon, germanium and other cubic channels", "design": {"channel": "3C-SiC", "host": "Al", "guest": "Zr", "share": 0.2, "nitrogen": 0}, "what": "one periodic stack of amorphous Al₀.₈Zr₀.₂O₁.₆ and 3C-SiC(001), with two interfaces", "formula": "Al28Zr7C60O76Si70", "method": "A stack is periodic, with two abrupt interfaces on 3C-SiC(001), and has no native oxide, interlayer, hydrogen or fixed charge. Both of the channel's faces end in Si. The insulator has just enough extra anions to take the electrons of the faces' cut bonds. The insulator was melted and quenched between the faces by the learned potential PET-MAD, with every mass set to 25 u, under restraints that keep the channel whole, its back bonds free of anions, the anions apart and the film unpolarised. Then r²SCAN relaxed it for up to about eight steps at one k-point, with the channel's inner planes held, and lined up the two sides by the potentials at their atoms. The insulator's edges are medians over 6 cells of the glass alone, which PET-MAD quenched and r²SCAN relaxed. They are from PBE0 with 1/ε∞ of exact exchange, in one snapshot of PET-MAD's zero-point and 300 K vibrations. The channel's edges are HSE06's at r²SCAN's lattice, with the valence edge raised as spin–orbit coupling raises r²SCAN's. The code is our DFT code, but for the channel's lattice and spin–orbit shift and the glass's ε∞, which are VASP's.", "check_against_measurements": {"summary": "This method failed its check, against internal photoemission from one group on 12 channels and photoemission from seven groups on silicon. Between channels, a change in the insulator's conduction edge over the channel's valence edge was 0.68 eV off (root mean square), where 0.5 was allowed and predicting no change gives 0.70. A change of insulator was 0.69 eV off for electrons, against 0.64, and 0.87 for holes, against 0.92. Without silica, both were about twice as far off as predicting no change. Against internal photoemission, the conduction edges of insulators other than silica lay 0.5 eV too low on silicon, on average, and 0.5 eV too high on germanium. Barriers for holes were 0.7 eV too high on average, and Al₂O₃'s and HfO₂'s on silicon 0.9 to 2.3 eV too high. Nine of the alloy channels weren't compared, SiGe among them. The channel's gap, which the barrier for electrons subtracts, is unchecked, as are the density, the permittivity and the bonds.", "properties": {}}, "caveats": ["The potential feels no long-range field, and it sets where the ions near the interface end up, and so the interface's dipole. Melting eight pairs again in r²SCAN moved their mean barriers by up to 0.7 eV, and the standard errors leave that out.", "A stack has a gap if r²SCAN gives it over 0.3 eV at its one k-point. The others are averaged in, and the mean is unsound if they are the majority.", "By our own rule, a cell is partly crystallised if its cations' strongest Bragg peak is over half a perfect crystal's. Glassy ones have 0.15 to 0.4 of it, and some lie between.", "The hybrid's gaps of these glasses can miss those of real films by about 2 eV either way. Silica's is 9.9 eV against a measured 8.9 (Afanas'ev and Stesmans, 2000)."], "this_stack": {"electron_barrier_ev": 2.198, "hole_barrier_ev": 2.498, "r2scan_gap_at_one_k_point_ev": 2.677}, "mean_of_all_stacks": {"electron_barrier_ev": 2.223, "hole_barrier_ev": 2.474, "percent_with_a_gap": 100.0}, "partly_crystallised": false, "strongest_bragg_peak_of_the_cations": 0.244, "mean_atom_of_the_channel_faces": {"bonds_to_insulator_anions": 2.05, "bonds_to_insulator_cations": 0.0, "bonds_along_the_face": 0.0, "share_with_under_four_bonds": 0.0}, "largest_force_left_ev_angstrom": 0.063, "quench_ps": 13.8, "structure_from_learned_potential": {"lattice_angstrom": [[8.708, 4.354, 0.0], [-4.354, 8.708, 0.0], [0.0, 0.0, 30.115]], "sites_fractional": [["Si", 0.9996, 0.0037, 0.4295], ["Si", 0.2766, 0.0911, 0.4286], ["Si", 0.1989, 0.4012, 0.4277], ["Si", 0.4995, 0.4897, 0.4426], ["Si", 0.3732, 0.778, 0.4421], ["Si", 0.7227, 0.9068, 0.4319], ["Si", 0.5739, 0.1831, 0.4426], ["Si", 0.916, 0.3196, 0.4348], ["Si", 0.8054, 0.605, 0.4271], ["Si", 0.0829, 0.6971, 0.429], ["C", 0.2464, 0.2463, 0.3947], ["C", 0.3463, 0.9377, 0.4004], ["C", 0.4487, 0.6453, 0.4032], ["C", 0.5494, 0.3419, 0.404], ["C", 0.6477, 0.0532, 0.4007], ["C", 0.753, 0.756, 0.395], ["C", 0.8545, 0.4524, 0.3946], ["C", 0.9462, 0.1587, 0.3983], ["C", 0.0459, 0.8515, 0.3949], ["C", 0.1458, 0.5517, 0.3944], ["Si", 0.0958, 0.2005, 0.36], ["Si", 0.1995, 0.8962, 0.3608], ["Si", 0.3022, 0.6004, 0.3621], ["Si", 0.4021, 0.2984, 0.3623], ["Si", 0.4985, 0.9963, 0.3633], ["Si", 0.5963, 0.7007, 0.3632], ["Si", 0.6984, 0.3964, 0.3632], ["Si", 0.7964, 0.1049, 0.3624], ["Si", 0.8995, 0.8012, 0.3589], ["Si", 0.9997, 0.5001, 0.3588], ["C", 0.15, 0.05, 0.3253], ["C", 0.45, 0.15, 0.3253], ["C", 0.35, 0.45, 0.3253], ["C", 0.65, 0.55, 0.3253], ["C", 0.55, 0.85, 0.3253], ["C", 0.85, 0.95, 0.3253], ["C", 0.75, 0.25, 0.3253], ["C", 0.05, 0.35, 0.3253], ["C", 0.95, 0.65, 0.3253], ["C", 0.25, 0.75, 0.3253], ["Si", 0.0, 0.0, 0.2892], ["Si", 0.3, 0.1, 0.2892], ["Si", 0.2, 0.4, 0.2892], ["Si", 0.5, 0.5, 0.2892], ["Si", 0.4, 0.8, 0.2892], ["Si", 0.7, 0.9, 0.2892], ["Si", 0.6, 0.2, 0.2892], ["Si", 0.9, 0.3, 0.2892], ["Si", 0.8, 0.6, 0.2892], ["Si", 0.1, 0.7, 0.2892], ["C", 0.25, 0.25, 0.253], ["C", 0.35, 0.95, 0.253], ["C", 0.45, 0.65, 0.253], ["C", 0.55, 0.35, 0.253], ["C", 0.65, 0.05, 0.253], ["C", 0.75, 0.75, 0.253], ["C", 0.85, 0.45, 0.253], ["C", 0.95, 0.15, 0.253], ["C", 0.05, 0.85, 0.253], ["C", 0.15, 0.55, 0.253], ["Si", 0.1, 0.2, 0.2169], ["Si", 0.2, 0.9, 0.2169], ["Si", 0.3, 0.6, 0.2169], ["Si", 0.4, 0.3, 0.2169], ["Si", 0.5, 1.0, 0.2169], ["Si", 0.6, 0.7, 0.2169], ["Si", 0.7, 0.4, 0.2169], ["Si", 0.8, 0.1, 0.2169], ["Si", 0.9, 0.8, 0.2169], ["Si", 1.0, 0.5, 0.2169], ["C", 0.15, 0.05, 0.1807], ["C", 0.45, 0.15, 0.1807], ["C", 0.35, 0.45, 0.1807], ["C", 0.65, 0.55, 0.1807], ["C", 0.55, 0.85, 0.1807], ["C", 0.85, 0.95, 0.1807], ["C", 0.75, 0.25, 0.1807], ["C", 0.05, 0.35, 0.1807], ["C", 0.95, 0.65, 0.1807], ["C", 0.25, 0.75, 0.1807], ["Si", 0.0, 0.0, 0.1446], ["Si", 0.3, 0.1, 0.1446], ["Si", 0.2, 0.4, 0.1446], ["Si", 0.5, 0.5, 0.1446], ["Si", 0.4, 0.8, 0.1446], ["Si", 0.7, 0.9, 0.1446], ["Si", 0.6, 0.2, 0.1446], ["Si", 0.9, 0.3, 0.1446], ["Si", 0.8, 0.6, 0.1446], ["Si", 0.1, 0.7, 0.1446], ["C", 0.25, 0.25, 0.1084], ["C", 0.35, 0.95, 0.1084], ["C", 0.45, 0.65, 0.1084], ["C", 0.55, 0.35, 0.1084], ["C", 0.65, 0.05, 0.1084], ["C", 0.75, 0.75, 0.1084], ["C", 0.85, 0.45, 0.1084], ["C", 0.95, 0.15, 0.1084], ["C", 0.05, 0.85, 0.1084], ["C", 0.15, 0.55, 0.1084], ["Si", 0.0991, 0.202, 0.0724], ["Si", 0.1979, 0.904, 0.073], ["Si", 0.2986, 0.6041, 0.0726], ["Si", 0.4031, 0.3043, 0.0706], ["Si", 0.5008, 0.0039, 0.0728], ["Si", 0.5982, 0.6991, 0.0723], ["Si", 0.6948, 0.397, 0.0697], ["Si", 0.7994, 0.0985, 0.0717], ["Si", 0.9011, 0.7981, 0.0728], ["Si", 0.9996, 0.4995, 0.0724], ["C", 0.1489, 0.0535, 0.0363], ["C", 0.4538, 0.1527, 0.0341], ["C", 0.3489, 0.4589, 0.0346], ["C", 0.6416, 0.5489, 0.0322], ["C", 0.5503, 0.8529, 0.0382], ["C", 0.8525, 0.9458, 0.0365], ["C", 0.746, 0.2442, 0.0328], ["C", 0.0487, 0.3511, 0.0356], ["C", 0.9493, 0.6482, 0.036], ["C", 0.2471, 0.7567, 0.0368], ["Si", 0.0001, 0.0, 0.0009], ["Si", 0.2971, 0.1106, 0.0013], ["Si", 0.1983, 0.4052, 0.0005], ["Si", 0.4771, 0.5388, 0.9946], ["Si", 0.3941, 0.8258, 0.0035], ["Si", 0.7048, 0.8834, 0.0025], ["Si", 0.6068, 0.1689, 0.9934], ["Si", 0.8998, 0.297, 0.0001], ["Si", 0.8004, 0.5936, 0.0005], ["Si", 0.0992, 0.703, 0.0011], ["O", 0.0275, 0.6277, 0.6354], ["Al", 0.3729, 0.2197, 0.738], ["O", 0.9597, 0.9902, 0.7602], ["O", 0.4205, 0.7551, 0.4952], ["Zr", 0.1674, 0.0486, 0.785], ["Al", 0.7379, 0.503, 0.8429], ["O", 0.2861, 0.9798, 0.5379], ["O", 0.3455, 0.9653, 0.9754], ["Al", 0.0586, 0.4581, 0.652], ["O", 0.4277, 0.3741, 0.7729], ["O", 0.3626, 0.2359, 0.551], ["O", 0.7343, 0.6292, 0.6292], ["Zr", 0.2698, 0.7536, 0.5484], ["O", 0.8855, 0.8402, 0.6267], ["Al", 0.0806, 0.8075, 0.6296], ["O", 0.3584, 0.8784, 0.6902], ["O", 0.4787, 0.4374, 0.5938], ["Al", 0.3184, 0.7691, 0.7352], ["Al", 0.4474, 0.5043, 0.8909], ["O", 0.0887, 0.8881, 0.6835], ["O", 0.7251, 0.3318, 0.559], ["O", 0.2522, 0.6038, 0.7252], ["O", 0.2689, 0.1056, 0.6304], ["Al", 0.0026, 0.8339, 0.7344], ["O", 0.6176, 0.4423, 0.8787], ["O", 0.0771, 0.2325, 0.5612], ["Al", 0.8092, 0.0899, 0.7527], ["O", 0.4776, 0.8764, 0.83], ["O", 0.1386, 0.0498, 0.457], ["O", 0.8126, 0.3302, 0.4755], ["O", 0.1831, 0.8472, 0.7652], ["Al", 0.7086, 0.4368, 0.5105], ["O", 0.2468, 0.2565, 0.9756], ["Al", 0.5115, 0.7162, 0.8133], ["O", 0.4519, 0.4718, 0.9466], ["O", 0.4057, 0.1304, 0.4614], ["Al", 0.5845, 0.5318, 0.6284], ["O", 0.4747, 0.6962, 0.7564], ["O", 0.6592, 0.0173, 0.974], ["O", 0.5734, 0.2437, 0.9478], ["Al", 0.5323, 0.0384, 0.8134], ["O", 0.7594, 0.1389, 0.695], ["Al", 0.6095, 0.0733, 0.6671], ["O", 0.951, 0.1481, 0.9751], ["Zr", 0.4775, 0.5081, 0.7196], ["O", 0.6587, 0.0312, 0.7729], ["Zr", 0.3992, 0.2776, 0.6367], ["O", 0.8109, 0.8426, 0.547], ["Al", 0.6582, 0.158, 0.5629], ["O", 0.9766, 0.6649, 0.7629], ["O", 0.0104, 0.444, 0.7087], ["O", 0.8505, 0.4467, 0.9746], ["Zr", 0.8078, 0.3497, 0.6994], ["O", 0.0503, 0.8512, 0.9755], ["O", 0.2103, 0.7443, 0.4602], ["Al", 0.2325, 0.0094, 0.6801], ["O", 0.4019, 0.5892, 0.8405], ["O", 0.2607, 0.7899, 0.6161], ["Al", 0.1035, 0.5376, 0.7492], ["O", 0.5261, 0.4392, 0.4984], ["O", 0.7212, 0.6014, 0.5373], ["O", 0.7106, 0.5108, 0.7348], ["O", 0.6134, 0.8649, 0.4679], ["O", 0.6064, 0.8937, 0.6526], ["Al", 0.4344, 0.7969, 0.6396], ["Al", 0.4283, 0.0869, 0.5214], ["O", 0.1982, 0.3938, 0.6213], ["O", 0.07, 0.9697, 0.5934], ["O", 0.0667, 0.3565, 0.4573], ["O", 0.2609, 0.5186, 0.5406], ["O", 0.1499, 0.4265, 0.7946], ["O", 0.7528, 0.7405, 0.9749], ["O", 0.0685, 0.7326, 0.5552], ["Al", 0.7506, 0.7844, 0.6609], ["O", 0.9433, 0.6494, 0.4562], ["Al", 0.898, 0.2907, 0.58], ["O", 0.8273, 0.1164, 0.5801], ["Al", 0.5407, 0.2643, 0.8913], ["O", 0.3321, 0.4466, 0.4548], ["O", 0.865, 0.9561, 0.4575], ["Al", 0.4076, 0.4128, 0.5409], ["O", 0.1493, 0.555, 0.9751], ["O", 0.3444, 0.3616, 0.6959], ["O", 0.9087, 0.3485, 0.6383], ["O", 0.6105, 0.1765, 0.4954], ["Al", 0.1392, 0.4065, 0.5651], ["Al", 0.1893, 0.0921, 0.5756], ["O", 0.8912, 0.4365, 0.8337], ["O", 0.9664, 0.4606, 0.5606], ["Al", 0.8974, 0.9572, 0.5817], ["Zr", 0.6127, 0.7959, 0.5319], ["O", 0.8113, 0.785, 0.7161], ["O", 0.876, 0.2633, 0.7607], ["O", 0.3733, 0.3476, 0.8707], ["O", 0.4788, 0.7427, 0.5811], ["O", 0.2049, 0.1311, 0.724], ["O", 0.481, 0.6357, 0.6644], ["O", 0.574, 0.1657, 0.617], ["O", 0.6038, 0.3969, 0.6699], ["O", 0.6929, 0.6505, 0.8116], ["Al", 0.7912, 0.6552, 0.7582], ["Al", 0.3241, 0.4206, 0.8186], ["O", 0.5855, 0.1453, 0.8549], ["O", 0.6705, 0.5574, 0.4546], ["O", 0.0721, 0.1728, 0.8245], ["O", 0.565, 0.0003, 0.5494], ["Zr", 0.8888, 0.6502, 0.5765], ["Al", 0.99, 0.3195, 0.8061], ["O", 0.4434, 0.696, 0.9742], ["O", 0.4662, 0.1413, 0.694], ["O", 0.3716, 0.1087, 0.7873]]}, "structure_after_r2scan": {"lattice_angstrom": [[8.708, 4.354, 0.0], [-4.354, 8.708, 0.0], [0.0, 0.0, 30.115]], "sites_fractional": [["Si", 0.0025, 0.0034, 0.4298], ["Si", 0.2805, 0.0904, 0.4295], ["Si", 0.2024, 0.4012, 0.4287], ["Si", 0.5042, 0.487, 0.4429], ["Si", 0.3786, 0.7724, 0.4419], ["Si", 0.7245, 0.9067, 0.4317], ["Si", 0.5801, 0.1811, 0.4427], ["Si", 0.9194, 0.3167, 0.4337], ["Si", 0.8077, 0.6051, 0.4276], ["Si", 0.0871, 0.697, 0.4297], ["C", 0.2489, 0.246, 0.3956], ["C", 0.3487, 0.9367, 0.401], ["C", 0.4519, 0.643, 0.4025], ["C", 0.553, 0.34, 0.4043], ["C", 0.65, 0.0524, 0.4005], ["C", 0.7547, 0.7553, 0.3953], ["C", 0.8562, 0.4525, 0.3951], ["C", 0.9493, 0.1575, 0.3979], ["C", 0.0482, 0.8507, 0.3954], ["C", 0.1482, 0.5512, 0.395], ["Si", 0.0985, 0.2009, 0.3602], ["Si", 0.2012, 0.8962, 0.3612], ["Si", 0.3034, 0.6001, 0.3622], ["Si", 0.4036, 0.2981, 0.3627], ["Si", 0.4995, 0.9963, 0.3635], ["Si", 0.5979, 0.7003, 0.3632], ["Si", 0.7, 0.3965, 0.3634], ["Si", 0.7982, 0.1045, 0.3623], ["Si", 0.901, 0.8013, 0.3593], ["Si", 0.0013, 0.5006, 0.3592], ["C", 0.15, 0.05, 0.3253], ["C", 0.45, 0.15, 0.3253], ["C", 0.35, 0.45, 0.3253], ["C", 0.65, 0.55, 0.3253], ["C", 0.55, 0.85, 0.3253], ["C", 0.85, 0.95, 0.3253], ["C", 0.75, 0.25, 0.3253], ["C", 0.05, 0.35, 0.3253], ["C", 0.95, 0.65, 0.3253], ["C", 0.25, 0.75, 0.3253], ["Si", 0.0, 0.0, 0.2892], ["Si", 0.3, 0.1, 0.2892], ["Si", 0.2, 0.4, 0.2892], ["Si", 0.5, 0.5, 0.2892], ["Si", 0.4, 0.8, 0.2892], ["Si", 0.7, 0.9, 0.2892], ["Si", 0.6, 0.2, 0.2892], ["Si", 0.9, 0.3, 0.2892], ["Si", 0.8, 0.6, 0.2892], ["Si", 0.1, 0.7, 0.2892], ["C", 0.25, 0.25, 0.253], ["C", 0.35, 0.95, 0.253], ["C", 0.45, 0.65, 0.253], ["C", 0.55, 0.35, 0.253], ["C", 0.65, 0.05, 0.253], ["C", 0.75, 0.75, 0.253], ["C", 0.85, 0.45, 0.253], ["C", 0.95, 0.15, 0.253], ["C", 0.05, 0.85, 0.253], ["C", 0.15, 0.55, 0.253], ["Si", 0.1, 0.2, 0.2169], ["Si", 0.2, 0.9, 0.2169], ["Si", 0.3, 0.6, 0.2169], ["Si", 0.4, 0.3, 0.2169], ["Si", 0.5, 1.0, 0.2169], ["Si", 0.6, 0.7, 0.2169], ["Si", 0.7, 0.4, 0.2169], ["Si", 0.8, 0.1, 0.2169], ["Si", 0.9, 0.8, 0.2169], ["Si", 1.0, 0.5, 0.2169], ["C", 0.15, 0.05, 0.1807], ["C", 0.45, 0.15, 0.1807], ["C", 0.35, 0.45, 0.1807], ["C", 0.65, 0.55, 0.1807], ["C", 0.55, 0.85, 0.1807], ["C", 0.85, 0.95, 0.1807], ["C", 0.75, 0.25, 0.1807], ["C", 0.05, 0.35, 0.1807], ["C", 0.95, 0.65, 0.1807], ["C", 0.25, 0.75, 0.1807], ["Si", 0.0, 0.0, 0.1446], ["Si", 0.3, 0.1, 0.1446], ["Si", 0.2, 0.4, 0.1446], ["Si", 0.5, 0.5, 0.1446], ["Si", 0.4, 0.8, 0.1446], ["Si", 0.7, 0.9, 0.1446], ["Si", 0.6, 0.2, 0.1446], ["Si", 0.9, 0.3, 0.1446], ["Si", 0.8, 0.6, 0.1446], ["Si", 0.1, 0.7, 0.1446], ["C", 0.25, 0.25, 0.1084], ["C", 0.35, 0.95, 0.1084], ["C", 0.45, 0.65, 0.1084], ["C", 0.55, 0.35, 0.1084], ["C", 0.65, 0.05, 0.1084], ["C", 0.75, 0.75, 0.1084], ["C", 0.85, 0.45, 0.1084], ["C", 0.95, 0.15, 0.1084], ["C", 0.05, 0.85, 0.1084], ["C", 0.15, 0.55, 0.1084], ["Si", 0.0993, 0.2017, 0.0724], ["Si", 0.1978, 0.9037, 0.073], ["Si", 0.2993, 0.6037, 0.0722], ["Si", 0.4035, 0.304, 0.0704], ["Si", 0.501, 0.0033, 0.0728], ["Si", 0.5981, 0.699, 0.0724], ["Si", 0.6952, 0.3971, 0.0699], ["Si", 0.7995, 0.0981, 0.0717], ["Si", 0.9014, 0.7979, 0.0728], ["Si", 0.9998, 0.4994, 0.0724], ["C", 0.149, 0.0532, 0.0364], ["C", 0.4543, 0.1521, 0.0343], ["C", 0.3509, 0.4582, 0.034], ["C", 0.6426, 0.5492, 0.0331], ["C", 0.5501, 0.8521, 0.0385], ["C", 0.8526, 0.9453, 0.037], ["C", 0.7459, 0.2441, 0.0331], ["C", 0.049, 0.3508, 0.0359], ["C", 0.9496, 0.6481, 0.0363], ["C", 0.2466, 0.7565, 0.0373], ["Si", 1.0, 0.9993, 0.0014], ["Si", 0.2977, 0.11, 0.0017], ["Si", 0.1986, 0.4053, 0.001], ["Si", 0.4826, 0.5385, 0.9949], ["Si", 0.3935, 0.8243, 0.0041], ["Si", 0.705, 0.8821, 0.0032], ["Si", 0.6076, 0.1669, 0.9942], ["Si", 0.8998, 0.2965, 0.0007], ["Si", 0.8005, 0.5932, 0.0013], ["Si", 0.0994, 0.7028, 0.0016], ["O", 0.0517, 0.6049, 0.6366], ["Al", 0.4052, 0.1914, 0.7376], ["O", 0.9952, 0.9612, 0.7604], ["O", 0.4344, 0.7352, 0.4938], ["Zr", 0.2034, 0.0175, 0.7856], ["Al", 0.7703, 0.4707, 0.8415], ["O", 0.3099, 0.9618, 0.5374], ["O", 0.3456, 0.9644, 0.9763], ["Al", 0.085, 0.4358, 0.6521], ["O", 0.4622, 0.3457, 0.7727], ["O", 0.3838, 0.2158, 0.5534], ["O", 0.7631, 0.6047, 0.6299], ["Zr", 0.294, 0.7365, 0.5482], ["O", 0.9112, 0.8184, 0.6257], ["Al", 0.1066, 0.7837, 0.6275], ["O", 0.3894, 0.8524, 0.6899], ["O", 0.5059, 0.4142, 0.5947], ["Al", 0.354, 0.742, 0.7346], ["Al", 0.4812, 0.4805, 0.8899], ["O", 0.1181, 0.8609, 0.6826], ["O", 0.7482, 0.3121, 0.5587], ["O", 0.2886, 0.5756, 0.726], ["O", 0.2979, 0.0818, 0.6309], ["Al", 0.0369, 0.8064, 0.7337], ["O", 0.649, 0.4119, 0.8774], ["O", 0.1016, 0.2136, 0.5611], ["Al", 0.8454, 0.0612, 0.7522], ["O", 0.5137, 0.8476, 0.8295], ["O", 0.1414, 0.0486, 0.4576], ["O", 0.8111, 0.3169, 0.4731], ["O", 0.2182, 0.8176, 0.7647], ["Al", 0.7197, 0.4206, 0.5111], ["O", 0.248, 0.2565, 0.9764], ["Al", 0.5478, 0.6884, 0.812], ["O", 0.482, 0.4761, 0.9458], ["O", 0.4114, 0.1292, 0.4619], ["Al", 0.6156, 0.5048, 0.6288], ["O", 0.5115, 0.6699, 0.7552], ["O", 0.6604, 0.0156, 0.975], ["O", 0.5745, 0.2353, 0.9475], ["Al", 0.5673, 0.0101, 0.8132], ["O", 0.7925, 0.1107, 0.6949], ["Al", 0.6414, 0.0485, 0.6667], ["O", 0.9507, 0.1475, 0.976], ["Zr", 0.5091, 0.48, 0.7192], ["O", 0.6959, 0.005, 0.7737], ["Zr", 0.4283, 0.2512, 0.6368], ["O", 0.8326, 0.8219, 0.5466], ["Al", 0.6825, 0.137, 0.5622], ["O", 0.0113, 0.6378, 0.7621], ["O", 0.0437, 0.4157, 0.7089], ["O", 0.8504, 0.4463, 0.9757], ["Zr", 0.8404, 0.3214, 0.6996], ["O", 0.0498, 0.8507, 0.9762], ["O", 0.216, 0.742, 0.4613], ["Al", 0.2612, 0.9811, 0.6795], ["O", 0.4373, 0.5615, 0.8387], ["O", 0.2889, 0.7709, 0.616], ["Al", 0.1379, 0.5101, 0.7489], ["O", 0.5376, 0.4236, 0.4984], ["O", 0.7408, 0.5816, 0.5383], ["O", 0.7459, 0.4811, 0.7358], ["O", 0.6163, 0.8678, 0.4687], ["O", 0.6353, 0.8687, 0.6525], ["Al", 0.4633, 0.7719, 0.6389], ["Al", 0.452, 0.0706, 0.5202], ["O", 0.2241, 0.3708, 0.6217], ["O", 0.0947, 0.955, 0.5947], ["O", 0.0678, 0.3565, 0.4575], ["O", 0.2832, 0.5015, 0.5431], ["O", 0.1836, 0.3995, 0.7945], ["O", 0.7528, 0.7395, 0.9759], ["O", 0.0922, 0.7188, 0.5598], ["Al", 0.7803, 0.7607, 0.661], ["O", 0.9464, 0.6497, 0.4567], ["Al", 0.9222, 0.27, 0.5791], ["O", 0.8531, 0.0954, 0.5776], ["Al", 0.565, 0.237, 0.8902], ["O", 0.3369, 0.4472, 0.4558], ["O", 0.8669, 0.9565, 0.4575], ["Al", 0.4281, 0.394, 0.5428], ["O", 0.1492, 0.5548, 0.9759], ["O", 0.3741, 0.3344, 0.6961], ["O", 0.9358, 0.3244, 0.6381], ["O", 0.6173, 0.1606, 0.4961], ["Al", 0.1625, 0.3868, 0.566], ["Al", 0.216, 0.0743, 0.5758], ["O", 0.9246, 0.4043, 0.8341], ["O", 0.9902, 0.4414, 0.5611], ["Al", 0.9242, 0.9359, 0.5806], ["Zr", 0.6343, 0.7795, 0.5297], ["O", 0.8433, 0.7582, 0.7159], ["O", 0.9115, 0.234, 0.7606], ["O", 0.4036, 0.3238, 0.8705], ["O", 0.5032, 0.7237, 0.5793], ["O", 0.2385, 0.1006, 0.7245], ["O", 0.5098, 0.6098, 0.6636], ["O", 0.6048, 0.1431, 0.6172], ["O", 0.6348, 0.372, 0.6704], ["O", 0.7286, 0.6216, 0.8115], ["Al", 0.8259, 0.6275, 0.7576], ["Al", 0.3577, 0.3944, 0.8178], ["O", 0.6159, 0.1145, 0.856], ["O", 0.6723, 0.5609, 0.4561], ["O", 0.1085, 0.1445, 0.8243], ["O", 0.587, 0.9808, 0.5498], ["Zr", 0.9102, 0.6301, 0.5767], ["Al", 0.0251, 0.2898, 0.8058], ["O", 0.4397, 0.6932, 0.9755], ["O", 0.4996, 0.1163, 0.6939], ["O", 0.4075, 0.0805, 0.787]]}, "definitions": "The barrier for holes is the channel's valence edge less the insulator's, and that for electrons is the insulator's conduction edge less the channel's. By our own rule, the glass's valence edge passes over one filled level for every 20 anions, which in oxides usually puts it 0.2 to 0.7 eV under the highest, and with nitrogen can put it further. Its conduction edge passes over up to as many empty levels that are spread over fewer than ten atoms.", "run_times": ["r²SCAN and HSE06 on the channel's crystal in our DFT code (8 atoms): 9 s on 16 vCPUs (AMD EPYC).", "melt, quench and vibrations of the glass with PET-MAD, 6 runs (117 atoms): 1,742 to 2,036 s each on 4 vCPUs (AMD EPYC).", "r²SCAN relaxation of the glass in our DFT code, 6 runs (117 atoms): 76 to 155 s each on 16 vCPUs (AMD EPYC).", "levels of the glass in our DFT code, once with HSE06 and twice with dielectric-dependent PBE0, 6 runs (117 atoms): 183 to 351 s each on 16 vCPUs (AMD EPYC, Intel Xeon).", "melt and quench of the insulator on the channel with PET-MAD, 10 runs (241 atoms): 637 to 1,521 s each on 16 vCPUs (AMD EPYC, Intel Xeon).", "r²SCAN relaxation of the stack in our DFT code, 10 runs (241 atoms): 61 to 133 s each on 16 vCPUs (AMD EPYC, Intel Xeon)."]}